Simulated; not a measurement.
{"formula": "C11H14N4O9Zn", "space_group": "P-1", "property": "orbital make-up of the electronic states", "method": {"name": "r²SCAN+rVV10, with Löwdin's projections of the states", "program": "our DFT code", "known_error": "In our tests on 61 crystals, our DFT code and VASP agreed within 0.05 eV on a centre and 1 point on a share nine times in ten, but another choice of orbitals often changes a share by 10 to 60% of itself, and typically moves a centre by 0.1 eV, or by 0.3 for an early metal's d and 0.7 for a metal's p."}, "notes": ["Our DFT code projects the states on free atoms' orbitals, made orthogonal by Löwdin's method, and our own script averages over energy, so counts and shares are approximate.", "A shell's centre is the mean energy of the middle 80% of its filled states, over all its element's atoms, and its marks are the means around their 10% and 90% points. Its count includes its share of the bonds, so a formally empty shell has one too.", "In our tests against measurement (in arXiv:1505.05245 and arXiv:2007.11150), r²SCAN put the d states of Zn and Cd 1.6 to 3.2 eV too high.", "Energies are from the valence-band top, and states are counted down to −12 eV, or −17 for Zn 3d. A shell may have gaps between its marks, so its centre is a mean and needn't be a level. Weight in a distant band can pull a mark far out, and the centre too.", "The shares of the highest filled and the lowest empty state are means over any states that are degenerate with them. Those within 0.3 eV can differ, since a flatter band nearby can outweigh that state.", "The rest of the states lies in shells that aren't named, such as most elements' outer s, or in no orbital, as between the atoms. Most metals' empty p shells aren't projected on, so their neighbours' counts and shares take in part of that weight.", "The remaining notes are on the crystal's structure and ground state.", "The gap in r²SCAN+rVV10 is typically 20 to 30% too narrow, by our tests."], "caution": "Some of these results are doubtful; see the notes after them.", "structure": {"cell": {"a": 7.525, "b": 9.688, "c": 11.354, "alpha": 84.47, "beta": 70.04, "gamma": 71.88}, "sites": [["Zn", "2i", 0.2336, 0.4838, 0.3525], ["C", "2i", 0.0044, 0.7573, 0.4001], ["C", "2i", 0.1112, 0.5365, 0.7118], ["C", "2i", 0.1407, 0.1062, 0.5345], ["C", "2i", 0.1613, 0.3745, 0.1407], ["C", "2i", 0.1832, 0.0851, 0.4072], ["C", "2i", 0.2325, 0.9979, 0.6034], ["C", "2i", 0.3161, 0.9548, 0.3496], ["C", "2i", 0.3628, 0.9245, 0.2155], ["C", "2i", 0.3704, 0.8701, 0.5456], ["C", "2i", 0.4101, 0.8486, 0.4185], ["C", "2i", 0.4845, 0.7607, 0.6163], ["O", "2i", 0.0076, 0.8029, 0.0672], ["O", "2i", 0.053, 0.6478, 0.4674], ["O", "2i", 0.0751, 0.7545, 0.2834], ["O", "2i", 0.2633, 0.0256, 0.1562], ["O", "2i", 0.272, 0.9481, 0.9361], ["O", "2i", 0.3893, 0.3516, 0.4465], ["O", "2i", 0.4551, 0.535, 0.2171], ["O", "2i", 0.4594, 0.7827, 0.7281], ["O", "2i", 0.4867, 0.8127, 0.1631], ["N", "2i", -0.0089, 0.6305, 0.893], ["N", "2i", 0.0882, 0.4337, 0.2565], ["N", "2i", 0.1655, 0.5744, 0.7984], ["N", "2i", 0.3515, 0.3344, 0.0707], ["H", "2i", 0.0095, 0.3174, 0.0318], ["H", "2i", 0.0264, 0.7795, 0.1493], ["H", "2i", 0.1125, 0.1695, 0.354], ["H", "2i", 0.114, 0.8451, 0.0186], ["H", "2i", 0.1817, 0.0419, 0.9211], ["H", "2i", 0.2151, 0.4859, 0.6242], ["H", "2i", 0.1972, 0.0152, 0.7026], ["H", "2i", 0.2968, 0.9908, 0.0691], ["H", "2i", 0.347, 0.8984, 0.8544], ["H", "2i", 0.4004, 0.2699, 0.9938], ["H", "2i", 0.4415, 0.6377, 0.2018], ["H", "2i", 0.4482, 0.3322, 0.1149], ["H", "2i", 0.4028, 0.5141, 0.7919], ["H", "2i", 0.5165, 0.7493, 0.3725]], "relaxed_in": "r²SCAN+rVV10", "starting_structure": "a measured one from the Crystallography Open Database"}, "values": {"filled_shells": {"Zn 3d": {"electrons_per_atom": 9.9, "centre_eV": -4.64, "lower_mark_eV": -6.1, "upper_mark_eV": -2.6}, "C 2p": {"electrons_per_atom": 2.4, "centre_eV": -5.52, "lower_mark_eV": -10.4, "upper_mark_eV": -1.5}, "O 2p": {"electrons_per_atom": 4.8, "centre_eV": -4.08, "lower_mark_eV": -8.2, "upper_mark_eV": -1.2}, "N 2p": {"electrons_per_atom": 3.8, "centre_eV": -5.23, "lower_mark_eV": -10.5, "upper_mark_eV": -0.7}, "H 1s": {"electrons_per_atom": 0.5, "centre_eV": -7.31, "lower_mark_eV": -10.6, "upper_mark_eV": -4.0}}, "shares_within_0.3_eV_of_the_valence_band_top_percent": {"N 2p": 84, "C 2p": 12, "O 2p": 2, "the rest": 2}, "shares_within_0.3_eV_of_the_conduction_band_bottom_percent": {"C 2p": 78, "O 2p": 18, "H 1s": 1, "the rest": 4}, "shares_of_the_highest_filled_state_percent": {"N 2p": 84, "C 2p": 13, "O 2p": 1, "the rest": 2}, "shares_of_the_lowest_empty_state_percent": {"C 2p": 78, "O 2p": 16, "H 1s": 1, "the rest": 5}}, "ground_state": {"method": "r²SCAN+rVV10", "program": "our DFT code", "energy_above_hull_meV_per_atom": 144, "magnetic_order": "none"}, "notes_on_the_results": {"notes": ["What a shell has below the lowest energy that is counted, as in the 2s bands of N, O and F, is left out, so its count can be short. That limit may run through a band here, so the marks and centres of C 2p, N 2p and H 1s may depend on it.", "The remaining notes are on the crystal's structure and ground state.", "Its volume ends 7% smaller than in the measured structure from which it began. The calculation leaves out thermal and zero-point expansion."]}, "run_times": {"this_property": ["Our DFT code, r²SCAN+rVV10 single point with density of states (78 atoms, 36 k-points, 288-point k-mesh for the density of states): 4.8 min on 16 vCPUs (AMD EPYC)."]}}